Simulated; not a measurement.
{"formula": "Nb5Mo4Mn", "space_group": "P4/mmm", "property": "altermagnetism and spin splitting", "method": {"name": "r²SCAN", "program": "dft", "known_error": "Its classing of a given order agreed with a second analysis for all 137 antiferromagnets in our tests, so it is as sure as the calculated order and structure."}, "notes": ["The remaining notes are on the crystal's structure and ground state.", "r²SCAN can give a metal moments that are too large, or that the real one lacks, and can choose the wrong order."], "values": {"is_altermagnet": false, "largest_spin_moment_within_a_sphere_μB": 2.75}, "structure": {"cell": {"a": 3.212, "c": 15.95}, "sites": [["Nb", "1a", 0, 0, 0], ["Nb", "2g", 0, 0, 0.202], ["Nb", "2g", 0, 0, 0.4016], ["Mo", "2h", 0.5, 0.5, 0.1008], ["Mo", "2h", 0.5, 0.5, 0.3036], ["Mn", "1d", 0.5, 0.5, 0.5]], "relaxed_in": "r²SCAN", "starting_structure": "a calculated one from the Alexandria database"}, "ground_state": {"method": "r²SCAN", "program": "dft", "energy_above_hull_meV_per_atom": 32, "magnetic_order": "antiferromagnetic"}, "notes_on_the_results": {"notes": ["In the calculated order, spins are parallel out to 14.37 Å, and opposed in all of the Mn–Mn pairs at 15.95 Å and in none at 16.06 Å. The real crystal's pattern can be another.", "It isn't an altermagnet, since a translation takes one spin's atoms to the other's, which makes the two spins' bands the same at every k-point. None of the orders that were searched is one."]}}